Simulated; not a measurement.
{"film": "amorphous HfO₂", "gas": "Ar", "method": "Plane-wave PAW DFT in VASP 6.6.1, at Γ, in fixed periodic cells with one neutral molecule or atom of the gas. The learned potential PET-MAD-S 1.6, with D3, proposed the sites and paths, and chose the optimiser's steps. Any structure here was then relaxed on r²SCAN+rVV10's own forces, with a cutoff of 400 eV and VASP's standard PAW datasets for most non-metals. Those settings also gave the vibrations, and leave multiple bonds such as N₂'s about 1% too long. Energies are single points at those structures, with more accurate datasets and a cutoff of 600 eV, in r²SCAN+rVV10, rev-vdW-DF2, PBE0-D3(BJ) and r²SCAN. The last lacks long-range dispersion, and any of them may prefer another site or path than the first's. Spin is assumed to be absent. Energies have no zero-point or thermal term, unless they say so.", "cells": "The film is modelled by 6 periodic cells, with no surface, which were chosen from 12 for a low energy and a wide gap. First the learned potential PET-MAD-S 1.6 quenched them from the melt at a median of about 70 K/ps, with springs to keep hot anions from pairing. r²SCAN, in an earlier build of our DFT code, then aged each by keeping whichever of over 100 local disturbances lowered it, and r²SCAN+rVV10 relaxed it to zero stress. This case tried 5 of them, with their atoms relaxed again in VASP.", "check_against_measurements": "This case has no verdict of its own. r²SCAN+rVV10's medians, with zero-point energy, were compared with measurements by marks that were set beforehand. Plain, melt-quenched amorphous SiO₂ passes, against silica glass. For He, Ne, H₂, O₂, Ar and N₂ the barriers to diffusion are off by 0.11 eV (14%) on average, and the permeabilities, at 200 to 1,000 °C, by a factor of 5. With Kr too, the permeabilities' activation energies are off by 0.16 eV (19%). Ar's barriers are too high, and O₂'s and N₂'s too low. SiO₂ of ordinary density that was built by bond switching is too open: its permeabilities are about 30 times too high, and their activation energies just miss their mark of 25%. A looser set of four barriers to diffusion, whose real films may differ from these cells, is off by 44%, and misses its mark of 35%. He's in amorphous ZrSiO₄ is within 1%, and water's is too low by under 10% in SiO₂ and by about a quarter in porous SiCOH, but H₂'s in hydrogenated carbon is six times too high. Against membranes that probably have pores or defects, with no mark, the activation energies of He and H₂ in SiC:H are six to eight times too high, and in the most methylated SiCOH, He's is about 20% too high and CO₂'s a third of the measured one. So a deposited film may pass a gas far more easily than these cells do.", "known_errors": "These are of the barrier to permeation in r²SCAN+rVV10, with percentages of the values' mean size. A case's cells scatter by 0.42 eV (37%) on average, as a standard deviation, so a median of five is itself rough. In cells of 22 films, nearly all of light elements, eight k-points or single points in a second code (our DFT code) each moved it by under 0.01 eV (under 1%) on average. Relaxing at the final settings moved it by 0.02 eV (1%), mostly through one cell that fell by a fifth. In the learned potential, eight copies of the cell with one molecule lowered it by 0.04 eV (3%) on average, and by up to 0.12 eV, in the 20 that converged. A harder search from another seed gave the same value, to 0.03 eV, in 24 of 28 cells, a lower one in two, a higher one in one, and no path in one. ", "film_alone": {"atoms_in_a_cell": {"Hf": 36, "O": 72}, "density_g_per_cm3": 9.67, "median_gap_at_Γ_eV": {"r²SCAN+rVV10": 4.43, "rev-vdW-DF2": 3.94, "PBE0-D3(BJ)": 6.33, "r²SCAN": 4.45}}, "definitions": "A cell's path is the lowest that was found on which the gas can go on without end, in any one direction, through the periodic film. A window is a narrow place between two voids, and a top is a maximum of the energy along a path. The barrier to permeation is the highest top's energy minus the free gas's, and is negative where the whole path lies below that. The barrier to diffusion is that top's energy minus the cell's lowest site's, for a gas that has come to equilibrium among the sites. The gas has to stay whole, with no new covalent bond, though it may bind to a metal's ion, and H₂O, NH₃, HF and H₂ to any cation. Nothing here includes pinholes, cracks, grain boundaries, pores wider than a cell or transport after a reaction, any of which can carry far more in a real film. The potential searched the windows, dropping any hop in which the gas reacts, and it alone shows that a path joins up. DFT converged those of its tops that could be the highest, and their rivals, and then relaxed to both sides of the highest. A ring is a loop of the film's bonds at that top. The gas is followed in straight lines from the top to the minima on both sides, and may cross the smallest ring well before or after the top, which counts only if that ring is still whole. A larger ring is also named if one was found around the gas at the top. A top's lowest vibration is taken for the one along the path, and is left out. The gas's vibrations are harmonic, with the film held. One whose force constant is negative or under 0.05 eV/Å² is listed as soft, and is raised to that wherever it's used. The film's strain energy is that of its atoms as they stand, with the gas taken away, minus the relaxed film's. Two of the film's atoms count as bonded up to 0.33 Å beyond their covalent radii's sum, but not a metal to a metal, Si or Ge, nor two cations that only share an edge. A bond is listed as broken or made only if their distance also changes by more than 0.5 Å.", "cells_with_a_value": 5, "doubts": ["Some of these results are doubtful; see the notes after them."], "median_barrier_to_permeation_eV": {"r²SCAN+rVV10": 5.18, "rev-vdW-DF2": 5.27, "PBE0-D3(BJ)": 5.35, "r²SCAN": 5.54}, "methods_with_dispersion_agree_on_that": {"on_the_sign": true, "spread_eV": 0.17, "as_a_percent_of_r²SCAN+rVV10's": 3}, "median_barrier_to_diffusion_eV": {"r²SCAN+rVV10": 3.6, "rev-vdW-DF2": 3.53, "PBE0-D3(BJ)": 3.51, "r²SCAN": 3.58}, "r²SCAN+rVV10's_medians_with_the_gas's_zero-point_energy_eV": {"permeation": 5.22, "diffusion": 3.6}, "rough_permeability": {"about": "By transition-state theory at each cell's highest top alone: (kT/h) × (q_top/q_gas) × exp(−E/kT) × L²/(3V) ÷ RT. E is the barrier to permeation with no zero-point energy, L the path's repeat and V the cell's volume. q_top is the partition function of the gas's vibrations there, less the lowest, and q_gas the free ideal gas's in a unit volume, both from the bottoms of their wells. Every method takes r²SCAN+rVV10's vibrations. For a dilute gas, the flux through a film is this times the difference in pressure, divided by the thickness. It leaves out other paths and tops, tunnelling, the film's own motion and any change in the film on heating. It's therefore uncertain by a power of ten at best, and by many where the barrier is high, the film is cold or the cells differ.", "median_log10_of_mol_per_m_s_Pa": {"25 °C": {"r²SCAN+rVV10": -102.5, "rev-vdW-DF2": -104.1, "PBE0-D3(BJ)": -104.9, "r²SCAN": -108.6}, "200 °C": {"r²SCAN+rVV10": -70.0, "rev-vdW-DF2": -71.0, "PBE0-D3(BJ)": -71.4, "r²SCAN": -73.8}, "400 °C": {"r²SCAN+rVV10": -53.5, "rev-vdW-DF2": -54.2, "PBE0-D3(BJ)": -54.3, "r²SCAN": -56.1}}, "r²SCAN+rVV10's_in_each_cell": {"25 °C": [-130.9, -104.9, -102.2, -102.5, -85.6], "200 °C": [-87.9, -71.3, -69.7, -70.0, -59.4], "400 °C": [-66.1, -54.3, -53.3, -53.5, -46.0]}}, "by_cell": {"cell 1": {"search": "The potential tried 70 windows and relaxed 160 hops among 62 sites, in 64,257 force calls. The path repeats after 10.9 Å. DFT was run at 2 of its 11 tops, and at 1 of rival paths.", "highest_top": {"energy_above_the_free_gas_eV": {"r²SCAN+rVV10": 6.86, "rev-vdW-DF2": 6.85, "PBE0-D3(BJ)": 6.9, "r²SCAN": 7.21}, "r²SCAN+rVV10": {"it_is": "a converged saddle", "zero-point_energy_above_the_free_gas's_eV": 0.04, "gas's_wavenumbers_per_cm": [260, 370], "nearest_contacts_Å": "Ar···O 2.39, Ar···O 2.51, Ar···Hf 2.55, Ar···Hf 2.56, Ar···O 2.56, Ar···O 2.61", "gas's_Bader_charge": -0.04, "from_its_centre_to_the_untouched_film's_nearest_atom_Å": 1.35, "film's_largest_move_Å": "O 1.41", "film's_strain_energy_eV": 4.3, "film's_bonds_changed": {"broken": {"Hf–O": 3}, "made": {"Hf–O": 1}}, "film's_atoms_within_4_Å_of_that_centre": "O 1.34 1.28 1.51; O 0.20 -0.75 -2.38; Hf -0.49 -2.28 -1.02; Hf 1.63 1.90 -0.54; O -2.08 -0.75 -1.28; O -2.13 0.94 1.17; O 1.52 -2.10 -0.56; O -1.27 -2.16 1.03; Hf -1.05 -0.60 2.43; O -0.24 2.74 -0.07; O 2.37 0.58 -2.02; Hf -2.91 1.06 -0.86; Hf 2.83 0.17 2.12; Hf 2.03 -1.53 -2.55; O -1.90 1.59 -2.63; O 0.84 2.64 -2.35; Hf -1.46 -0.36 -3.34; O 3.51 1.38 0.43; Hf -1.67 3.14 1.44; O -0.24 0.87 3.78; O 3.34 -1.62 1.35"}}, "barrier_to_diffusion_eV": {"r²SCAN+rVV10": 5.28, "rev-vdW-DF2": 5.13, "PBE0-D3(BJ)": 5.21, "r²SCAN": 5.26}, "the_step_across_that_top_in_r²SCAN+rVV10": {"gas's_move_Å": 1.9, "film's_largest_move_Å": 2.3, "smallest_ring_found_that_the_gas_passes_through": "Hf₅O₅", "top_above_the_minima_on_its_two_sides,_at_the_relaxations'_settings_eV": [1.27, 1.21]}}, "cell 2": {"search": "The potential tried 70 windows and relaxed 261 hops among 75 sites, in 82,061 force calls. The path repeats after 15.0 Å. DFT was run at 3 of its 17 tops, and at 7 of rival paths.", "highest_top": {"energy_above_the_free_gas_eV": {"r²SCAN+rVV10": 5.35, "rev-vdW-DF2": 5.42, "PBE0-D3(BJ)": 5.35, "r²SCAN": 5.7}, "r²SCAN+rVV10": {"it_is": "a converged saddle", "zero-point_energy_above_the_free_gas's_eV": 0.03, "gas's_wavenumbers_per_cm": [260, 300], "nearest_contacts_Å": "Ar···O 2.48, Ar···O 2.49, Ar···O 2.56, Ar···O 2.73, Ar···Hf 2.75, Ar···O 2.79", "gas's_Bader_charge": -0.05, "from_its_centre_to_the_untouched_film's_nearest_atom_Å": 1.59, "film's_largest_move_Å": "O 1.77", "film's_strain_energy_eV": 3.42, "film's_bonds_changed": {"broken": {"Hf–O": 7}, "made": {"Hf–O": 5}}, "film's_atoms_within_4_Å_of_that_centre": "O 1.93 1.42 -0.65; O -0.26 -2.48 0.08; O -2.25 0.23 1.21; O 2.09 -1.42 -1.03; Hf -2.21 -1.60 0.39; O 0.44 -0.15 -2.75; O -0.63 1.91 1.96; Hf 0.27 1.93 -2.03; O -1.86 1.76 -1.46; O 1.97 0.92 2.03; Hf 2.94 -0.20 0.44; O -0.26 3.00 -0.23; Hf 0.21 -2.23 -2.08; Hf -2.17 2.19 0.54; Hf 1.12 2.64 1.27; Hf -1.25 0.20 3.05; O 2.30 -1.82 1.65; O -2.07 -2.29 -1.53; O 0.35 -1.18 3.25; O -1.86 -1.92 2.51; Hf 1.08 -3.32 1.26; O -3.74 -0.17 -0.66"}}, "barrier_to_diffusion_eV": {"r²SCAN+rVV10": 3.22, "rev-vdW-DF2": 3.07, "PBE0-D3(BJ)": 3.26, "r²SCAN": 3.22}, "the_step_across_that_top_in_r²SCAN+rVV10": {"gas's_move_Å": 2.1, "film's_largest_move_Å": 2.4, "smallest_ring_found_that_the_gas_passes_through": "Hf₅O₅", "top_above_the_minima_on_its_two_sides,_at_the_relaxations'_settings_eV": [1.92, 1.1]}}, "cell 3": {"search": "The potential tried 74 windows and relaxed 85 hops among 49 sites, in 48,143 force calls. The path repeats after 10.9 Å. DFT was run at 2 of its 10 tops, and at 6 of rival paths.", "highest_top": {"energy_above_the_free_gas_eV": {"r²SCAN+rVV10": 5.17, "rev-vdW-DF2": 5.09, "PBE0-D3(BJ)": 5.41, "r²SCAN": 5.54}, "r²SCAN+rVV10": {"it_is": "a converged saddle", "zero-point_energy_above_the_free_gas's_eV": 0.04, "gas's_wavenumbers_per_cm": [220, 350], "nearest_contacts_Å": "Ar···O 2.46, Ar···Hf 2.48, Ar···O 2.57, Ar···Hf 2.60, Ar···O 2.68, Ar···O 2.70", "gas's_Bader_charge": -0.02, "from_its_centre_to_the_untouched_film's_nearest_atom_Å": 1.43, "film's_largest_move_Å": "O 1.61", "film's_strain_energy_eV": 3.57, "part_of_that_which_stays_once_the_film_is_relaxed_without_the_gas_eV": 2.22, "film's_bonds_changed": {"broken": {"Hf–O": 4}, "made": {"Hf–O": 7}}, "film's_atoms_within_4_Å_of_that_centre": "O 2.32 0.69 0.47; Hf 0.43 -2.41 -0.37; O -1.62 1.87 -0.68; Hf -1.48 1.62 1.39; O 0.33 2.53 0.84; O 0.04 -2.19 1.59; O -1.01 -1.84 -1.73; O 2.15 -1.63 -1.06; O 1.43 1.61 -2.04; O -2.00 -0.10 2.30; Hf -2.03 0.04 -2.28; Hf 0.16 3.01 -1.36; Hf 3.15 0.33 -1.28; Hf 2.40 2.44 1.27; O -3.51 -0.60 -1.05; Hf -1.57 -2.10 2.84; O -0.93 1.29 -3.60"}}, "barrier_to_diffusion_eV": {"r²SCAN+rVV10": 4.39, "rev-vdW-DF2": 4.16, "PBE0-D3(BJ)": 4.57, "r²SCAN": 4.43}, "the_step_across_that_top_in_r²SCAN+rVV10": {"gas's_move_Å": 3.3, "film's_largest_move_Å": 1.4, "smallest_ring_found_that_the_gas_passes_through": "Hf₅O₅", "top_above_the_minima_on_its_two_sides,_at_the_relaxations'_settings_eV": [2.57, 0.24]}}, "cell 4": {"search": "The potential tried 72 windows and relaxed 169 hops among 70 sites, in 65,122 force calls. The path repeats after 11.2 Å. DFT was run at 3 of its 9 tops, and at 6 of rival paths.", "highest_top": {"energy_above_the_free_gas_eV": {"r²SCAN+rVV10": 5.18, "rev-vdW-DF2": 5.27, "PBE0-D3(BJ)": 5.16, "r²SCAN": 5.51}, "r²SCAN+rVV10": {"it_is": "a converged saddle", "zero-point_energy_above_the_free_gas's_eV": 0.04, "gas's_wavenumbers_per_cm": [290, 360], "nearest_contacts_Å": "Ar···O 2.40, Ar···O 2.44, Ar···O 2.46, Ar···O 2.52, Ar···O 2.53, Ar···Hf 2.58", "gas's_Bader_charge": -0.01, "from_its_centre_to_the_untouched_film's_nearest_atom_Å": 1.78, "film's_largest_move_Å": "Hf 1.02", "film's_strain_energy_eV": 2.23, "film's_bonds_changed": {"broken": {"Hf–O": 2}, "made": {"Hf–O": 2}}, "film's_atoms_within_4_Å_of_that_centre": "O 0.24 2.38 -0.07; O -1.10 -2.17 0.21; O -1.43 -0.01 -2.00; O 1.55 -0.49 1.93; O 2.33 0.49 -0.86; Hf -1.75 1.78 -0.66; Hf 0.81 1.65 1.88; Hf -0.16 -2.11 -1.57; O 1.35 -2.27 -0.12; O -1.34 1.76 1.61; Hf 0.43 -2.34 1.74; O -3.22 0.62 0.27; O 1.11 -1.21 -2.89; Hf 3.40 0.02 0.77; O -1.31 -0.41 3.29; O 2.57 2.16 1.23; Hf -2.90 0.59 2.28; Hf 2.88 -0.06 -2.62"}}, "barrier_to_diffusion_eV": {"r²SCAN+rVV10": 3.6, "rev-vdW-DF2": 3.53, "PBE0-D3(BJ)": 3.51, "r²SCAN": 3.58}, "the_step_across_that_top_in_r²SCAN+rVV10": {"gas's_move_Å": 3.4, "film's_largest_move_Å": 1.3, "smallest_ring_found_that_the_gas_passes_through": "Hf₄O₄", "top_above_the_minima_on_its_two_sides,_at_the_relaxations'_settings_eV": [1.25, 1.44]}}, "cell 5": {"search": "The potential tried 72 windows and relaxed 95 hops among 54 sites, in 46,064 force calls. The path repeats after 11.1 Å. DFT was run at 2 of its 5 tops, and at 0 of rival paths.", "highest_top": {"energy_above_the_free_gas_eV": {"r²SCAN+rVV10": 4.18, "rev-vdW-DF2": 4.27, "PBE0-D3(BJ)": 4.24, "r²SCAN": 4.52}, "r²SCAN+rVV10": {"it_is": "a converged saddle", "zero-point_energy_above_the_free_gas's_eV": 0.04, "gas's_wavenumbers_per_cm": [330, 350], "nearest_contacts_Å": "Ar···O 2.41, Ar···O 2.46, Ar···O 2.48, Ar···Hf 2.50, Ar···O 2.53, Ar···Hf 2.57", "gas's_Bader_charge": -0.02, "from_its_centre_to_the_untouched_film's_nearest_atom_Å": 2.03, "film's_largest_move_Å": "O 1.04", "film's_strain_energy_eV": 1.23, "film's_bonds_changed": {"broken": {"Hf–O": 5}, "made": {"Hf–O": 5}}, "film's_atoms_within_4_Å_of_that_centre": "O 0.11 2.41 0.02; O -1.12 -0.53 2.12; O 1.57 -0.39 -1.88; Hf -0.35 1.51 1.97; O 0.59 -2.29 0.90; Hf 0.70 1.67 -1.82; O -0.78 -2.17 -1.26; O -1.06 0.48 -2.38; Hf -1.48 -2.15 0.75; Hf 1.37 -2.29 -1.06; O 3.09 1.22 0.16; O 1.65 1.30 2.69; O -3.36 0.08 -0.68; O -2.40 1.81 1.86; Hf -1.10 -1.35 -3.25; O 3.00 -2.24 0.41; Hf 2.01 -2.25 2.31; O -2.59 2.77 -0.52; O -0.69 2.97 -2.38; O 0.89 -1.08 3.67; Hf -2.69 1.78 -2.32"}}, "barrier_to_diffusion_eV": {"r²SCAN+rVV10": 2.76, "rev-vdW-DF2": 2.68, "PBE0-D3(BJ)": 2.75, "r²SCAN": 2.75}, "the_step_across_that_top_in_r²SCAN+rVV10": {"gas's_move_Å": 2.8, "film's_largest_move_Å": 0.5, "smallest_ring_found_that_the_gas_passes_through": "Hf₄O₄", "top_above_the_minima_on_its_two_sides,_at_the_relaxations'_settings_eV": [1.3, 0.45]}}}, "notes_on_the_results": {"doubts": ["The search in cell 1 stopped at its limit, so a lower path is more likely to have been missed there.", "The search in cell 2 stopped at its limit, so a lower path is more likely to have been missed there.", "The search in cell 4 stopped at its limit, so a lower path is more likely to have been missed there.", "The search in cell 5 stopped at its limit, so a lower path is more likely to have been missed there."]}, "run_times": ["r²SCAN+rVV10 relaxation and vibrations of the free gas, in VASP (1 atoms): 98 s on 16 vCPUs (Intel Xeon).", "single points in r²SCAN+rVV10, then rev-vdW-DF2, then r²SCAN, then PBE0-D3(BJ), in VASP, 16 runs (1 to 109 atoms): 177 to 4,732 s each on 16 vCPUs (AMD EPYC, Intel Xeon).", "r²SCAN+rVV10 relaxation of the film alone, in VASP, 14 runs (108 atoms): 237 to 3,665 s each on 16 vCPUs (AMD EPYC, Intel Xeon).", "the search for sites and paths with the learned potential PET-MAD-S 1.6, 5 runs (109 atoms): 7,757 to 11,732 s each on 16 vCPUs (AMD EPYC, Intel Xeon).", "r²SCAN+rVV10 relaxation of the gas at a site, in VASP, 13 runs (109 atoms): 283 to 985 s each on 16 vCPUs (AMD EPYC, Intel Xeon).", "r²SCAN+rVV10 search for the saddle at a top, in VASP, 32 runs (109 atoms): 506 to 3,895 s each on 16 vCPUs (AMD EPYC, Intel Xeon).", "r²SCAN+rVV10 relaxations from both sides of the highest top, in VASP, 5 runs (109 atoms): 1,176 to 3,373 s each on 16 vCPUs (AMD EPYC, Intel Xeon).", "single points in r²SCAN+rVV10, in VASP, 10 runs (108 atoms): 338 to 731 s each on 16 vCPUs (AMD EPYC, Intel Xeon).", "r²SCAN+rVV10 vibrations of the gas in the held film, in VASP, 10 runs (109 atoms): 493 to 1,023 s each on 16 vCPUs (AMD EPYC, Intel Xeon)."]}